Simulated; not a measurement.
{"formula": "RbTi2(PO4)3", "space_group": "R-3c", "property": "the elastic constants, and the bulk, shear and Young's moduli", "method": {"name": "small strains, starting from the crystal as relaxed in revPBE+D3", "program": "our DFT code", "run_in": "revPBE+D3", "as_run": ["Our DFT code strained the relaxed crystal, in revPBE+D3."], "by_quantity": ["bulk modulus: revPBE+D3, Hill's mean"], "in_general": "The cell is strained slightly along each independent direction, its atoms are relaxed, and the elastic constants are read from the stresses, in the ground state's own method and magnetic order. The moduli are Hill's means for a dense polycrystal at 0 K. They say how a perfect crystal gives at first, and nothing of when it yields or breaks. Our DFT code, VASP or ABINIT gives the forces and stresses, and our own scripts fit the constants to them. Outside our DFT code they also relax the atoms, and they correct VASP's stress for its cutoff."}, "notes": ["Our DFT code strained the relaxed crystal, in revPBE+D3."], "structure": {"cell": {"a": 8.344, "c": 23.912}, "sites": [["Rb", "6b", 0, 0, 0], ["Ti", "12c", 0, 0, 0.1515], ["P", "18e", 0.2775, 0, 0.25], ["O", "36f", 0.0328, 0.2022, 0.8971], ["O", "36f", 0.0714, 0.214, 0.1998]], "relaxed_in": "revPBE+D3", "starting_structure": "a measured one from the Crystallography Open Database"}, "values": {"bulk_modulus_in_GPa": 111, "shear_modulus_in_GPa": 56, "Young's_modulus_in_GPa": 144}, "notes_on_the_results": {"notes": ["Elastic constants in GPa (atoms relaxed under strains of about 1%, x along a and y in the plane of a and b): C₁₁ = 155, C₁₂ = 61.1, C₁₃ = 97.9, C₃₃ = 219, C₄₄ = 79.6, C₁₄ = −11.6.", "A polycrystal, by Hill's mean: bulk modulus 111 GPa, shear modulus 56.0 GPa, Young's modulus 144 GPa, Poisson's ratio 0.28."]}, "run_times": {"this_calculation": ["Our DFT code, revPBE+D3 relaxation in a fixed cell for the elastic constants, 5 runs (36 atoms, 50 k-points): from 8 s (4 steps) to 31 s (6 steps) on 16 vCPUs, summing to 97 s."]}}